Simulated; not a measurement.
{"formula": "Ti3Ni4", "space_group": "R-3", "property": "lattice thermal conductivity", "of": {"temperature_K": 300}, "method": {"name": "harmonic phonons by finite displacements in r²SCAN", "program": "Our DFT code for the forces and phonopy 4.13 for the interpolation, with our own scripts for the force constants and sums", "known_error": "In our tests of r²SCAN, 11 of 136 crystals with a measured structure had an imaginary mode, and in 7 crystals whose lowest mode was at 20i to 73i cm⁻¹, VASP's lay within 9 cm⁻¹ of it."}, "notes": ["The electrons are smeared by 0.15 eV, which weakens any anomaly that comes from the Fermi surface.", "In a metal an imaginary mode can depend on the functional: in our test on a compound without moments, one of about 70i cm⁻¹ in r²SCAN was a real 75 in PBEsol.", "The k-points can move a metal's low modes far: in our tests a denser mesh raised one by half in one metal, and made a large imaginary one real in another.", "Wavevectors q are in the reciprocal axes of the conventional cell."], "values": {"conductivity_W_per_m_K": null}, "structure": {"cell": {"a": 11.158, "c": 5.004}, "sites": [["Ti", "18f", 0.0427, 0.2193, 0.2181], ["Ni", "3a", 0, 0, 0], ["Ni", "3b", 0, 0, 0.5], ["Ni", "18f", 0.0524, 0.2649, 0.7072]], "relaxed_in": "r²SCAN", "starting_structure": "a calculated one from the Materials Project"}, "ground_state": {"method": "r²SCAN", "program": "our DFT code", "energy_above_hull_meV_per_atom": 16, "magnetic_order": "none"}, "notes_on_the_results": {"notes": ["No conductivity was calculated, since the Boltzmann equation needs every phonon to be real.", "There are imaginary modes at 2 of the 4 wavevectors that were calculated. The lowest calculated mode is 31i cm⁻¹ at q = (1/2, 0, 1/2). It has 80% of its kinetic energy on Ni and 20% on Ti, and moves the atoms mostly perpendicular to c. Ni moves furthest. So the crystal, as calculated, would distort at 0 K, unless zero-point motion prevents it. Heat can make such a structure stable, which harmonic phonons can't show."]}, "run_times": {"this_property": ["Our DFT code, r²SCAN single point, 124 runs: from 23 s (14 atoms, 216 k-points) to 10 min (28 atoms, 320 k-points) on 16 vCPUs, summing to 5.9 h.", "phonopy, phonon spectrum and thermal properties from given force constants (14 atoms): 3 s on 4 vCPUs (AMD EPYC).", "phonopy, phonon density of states from given force constants (14 atoms): 2 s on 4 vCPUs (AMD EPYC).", "Together these used 95 vCPU-hours."]}}